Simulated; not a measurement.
{"formula": "Eu", "space_group": "Cmme", "property": "relaxed structure and ground state", "method": {"name": "r²SCAN", "program": "VASP 6.6.1", "in_general": "The crystal is relaxed with density functional theory in VASP, a plane-wave PAW code, using r²SCAN, a meta-GGA functional, with spin. DFT starts from a learned potential's guess (PET-MAD or PET-OMat) where that lies near the starting structure, and from the starting structure too where the guess goes far. A few collinear magnetic orders are tried wherever a moment survives, and the relaxation keeps the starting symmetry unless such an order lowers it. All this is at 0 K, for perfectly ordered crystals, without zero-point energy, spin–orbit coupling, a Hubbard U or long-range dispersion forces. VASP gives the energies, forces and stresses, and our own optimiser moves the atoms and the cell, with the stress corrected for the finite cutoff.", "caveats": ["r²SCAN puts Eu's filled 4f levels too high, which narrows the gap of a compound of divalent Eu or closes it, and its volume can be 5% too small. It also binds trivalent Eu too weakly, by about 0.6 eV for each Eu atom beyond its usual error, in our test against measurement."]}, "notes": ["r²SCAN puts Eu's filled 4f levels too high, which narrows the gap of a compound of divalent Eu or closes it, and its volume can be 5% too small. It also binds trivalent Eu too weakly, by about 0.6 eV for each Eu atom beyond its usual error, in our test against measurement."], "caution": "Some of these results are doubtful; see the notes after them.", "values": {"volume_Å3_per_atom": 42.56, "density_g_per_cm3": 5.93, "formation_energy_eV_per_atom": 0.0, "cohesive_energy_eV_per_atom": 2.24, "band_gap_eV": 0.0, "magnetic_order": "antiferromagnetic", "net_spin_moment_μB_per_formula_unit": 0.0, "largest_atomic_spin_moment_μB": 7.27}, "structure": {"cell": {"a": 4.576, "b": 6.108, "c": 6.091}, "sites": [["Eu", "4g", 0, 0.25, 0.2342]], "relaxed_in": "r²SCAN", "starting_structure": "a measured one from the Crystallography Open Database", "before_relaxation": {"space_group": "Im-3m", "cell": {"a": 4.551}, "sites": [["Eu", "2a", 0, 0, 0]]}}, "measured": ["Measured at 5 K, in space group Im-3m: a = 4.551 Å (Wyckoff, Crystal Structures, volume 1, 1963; COD 9008534). The relaxed volume is 9.7% smaller. The relaxed crystal is less symmetric than the measured one: its cell's shape differs by strains of up to 4.0%, and its atoms are displaced by up to 0.10 Å. The measured crystal has half as many atoms in its primitive cell."], "notes_on_the_results": {"notes": ["Relaxed Eu: space group Cmme, 2 atoms in the primitive cell, 42.56 Å³ per atom, 5.93 g/cm³", "The crystal began in space group Im-3m with 1 atom in the primitive cell, and lost some of that symmetry.", "Neighbours: Eu has 14 Eu at 3.66 to 4.58 Å.", "Formation energy: 0.000 eV per atom, from distorted bcc Eu (space group Cmme, antiferromagnetic in r²SCAN).", "Magnetism: antiferromagnetic, with no net moment. Spins are parallel out to 3.82 Å, and opposed in all of the Eu–Eu pairs at 3.96 Å and in none at 4.18 Å. The spins form (001) layers 2.9 to 3.2 Å apart, two up and two down. In the usual cubic axes of the undistorted crystal, they are (110) layers. The moments within atomic spheres, whose radii are about 0.4 of each atom's shortest bond and so grow with it, are Eu ±7.27 μB.", "This is the lowest state found from five collinear starts. On the structure relaxed from parallel spins, rougher runs with fewer k-points give the states these energies in meV per Eu, by the share of Eu–Eu pairs that are opposed: this order (1/4 at 3.83 Å and 1/3 at 4.42 Å), −37; parallel, 0; half at 3.83 Å and 2/3 at 4.42 Å, +27; half at 3.83 Å and all at 4.42 Å, +50; all at 3.83 Å and none at 4.42 Å, +79. With each relaxed and with the full k-points, this state lies 55 meV per Eu below parallel spins.", "By our own fit to the orders' energies, the couplings compete. So a non-collinear order, which this search leaves out, is likely to be lower.", "Band gap (r²SCAN): none, so it is a metal. The density of states at the Fermi level, averaged over about 0.1 eV, is 0.69 per eV per atom."]}, "run_times": {"this_calculation": ["The learned potential PET-OMat, first guess at the structure, which DFT may not use (1 atom): 11 s on 4 vCPUs (AMD EPYC).", "VASP, r²SCAN single point, 7 runs (spin-polarised, light settings): from 15 s (1 atom, 5×5×5 k-mesh) to 5.1 min (1 atom, 12×12×12 k-mesh) on 4 vCPUs (AMD EPYC), summing to 14 min.", "VASP, r²SCAN single point, 2 runs (4 atoms, 432 k-points, spin-polarised, light settings): 5.8 to 6.5 min each on 16 vCPUs.", "The learned potential PET-OMat, finite-difference Hessian to precondition DFT's relaxation, 7 runs: from 8 s (1 atom) to 9 s (2 atoms) on 4 vCPUs (AMD EPYC), summing to 62 s.", "VASP, r²SCAN relaxation, 2 runs (1 atom, spin-polarised, 3 steps): 2.5 min (11×11×11 k-mesh) and 4.5 min (14×14×14 k-mesh) on 4 vCPUs (AMD EPYC).", "VASP, r²SCAN relaxation, 4 runs (spin-polarised): from 4.5 min (2 atoms, 640 k-points, 3 steps) to 23 min (4 atoms, 128 k-points, 6 steps) on 16 vCPUs, summing to 53 min.", "VASP, r²SCAN relaxation (4 atoms, 784 k-points, spin-polarised, 4 steps): 30 min on 32 vCPUs (Intel Xeon).", "VASP, r²SCAN single point with band energies (4 atoms, 784 k-points, bands at 128 k-points, spin-polarised): 24 min on 16 vCPUs (AMD EPYC).", "Together these used 41 vCPU-hours."]}}